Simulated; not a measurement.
{"molecule": "AlH2(OSiMe3)", "what": "The cross section and rate for the ionisation of dihydrido(trimethylsiloxo)aluminium by electrons, with its polarisability, in the gas", "formula": "C3H11AlOSi", "ligands": {"OSiMe3": "trimethylsiloxo"}, "about": "Each species is calculated as one molecule in vacuum, in its lowest form found. Molecules are chosen to fill series, and some have never been made.", "series": ["The ions of MH2(OSiMe3), in the gas", "The ions of Al(OSiMe3)X2, in the gas", "The ions of AlH2X, in the gas"], "method": {"structure": "The lowest form found of the neutral, a singlet, from starts that the learned potential OrbMol-v2 proposed. It was relaxed in ωB97X-D3(BJ), in PySCF.", "cross_section": "The binary-encounter-Bethe (BEB) model of Kim and Rudd (Phys. Rev. A 50, 3954), a formula with no fitted constant, on the binding and kinetic energies of Hartree–Fock orbitals from PySCF 2.15.1. Those are in def2-TZVP. The level with the largest share (91%) of the orbital that ωB97X-D3(BJ)'s ion lacks is moved to ωB97M-V's vertical ionisation energy, as is any that lies above that, and the others keep Hartree–Fock's energies, which are often too deep. The rates depend strongly on those levels, so they're rougher than the peak. It's the total over all the ions that a collision gives, but leaves out excitation followed by autoionisation. Orbitals of like energies are listed together. Atoms beyond Ne have that basis uncontracted, and SBKJC core potentials, after Huo and Kim (Chem. Phys. Lett. 319, 576). Ionisation from those cores is left out.", "on_G₀W₀'s_levels": "The same sum, on ωB97X-D3(BJ)'s orbitals in that basis, with their binding energies from PySCF's G₀W₀ (density-fitted, by analytic continuation), and with no level moved. Each estimates a band of the photoelectron spectrum, without spin–orbit coupling, though beyond about 20 eV a real band often breaks up into satellites. Levels that DFT puts deeper than 40 eV only keep DFT's energies, and are marked so. A level's make-up is Löwdin's, in the free atoms' orbitals.", "dipole_and_polarisability": "ωB97M-V without its VV10 term, in PySCF, with all electrons in x2c-TZVPPall and diffuse functions. The polarisability is the electronic part alone, from the dipole in small static fields."}, "checks_against_measurements": ["On 13 measured peak cross sections of main-group molecules (etchants, CO2 and halides of Si, Ga, Ge and Sn), BEB on Hartree–Fock's levels is off by a mean of 1.54 Å² (20.6%), and it misses the limits that were set beforehand (20% in values, 50% in their differences, and 85% of those with the right sign). Its mean signed error is -9.8%, and its largest is 3.71 Å². Its differences between related molecules are 38% off, and 10 of the 11 that are clearly not zero have the right sign. On those 13, BEB on G₀W₀'s levels is off by 22.7%, and misses the limits too. On 7 more (alcohols, oxides of nitrogen and C2H2), which are too few to judge, the two are off by 12.5% and 20.6%, or 16.1% and 19.5% with a rough value for SiMe4.", "The rates, and the cross sections away from the peak, aren't checked.", "On 240 measured photoelectron bands up to 20 eV, of 50 small closed-shell molecules with no metal (matched in order), G₀W₀ is off by a mean of 0.24 eV (1.6%) and at most 1.0 eV, which passes the limit of 3% that was set beforehand. On 58 measured first bands of closed shells, many with heavy atoms, G₀W₀ is off by a mean of 0.15 eV (1.3%) and at most 0.5 eV, which passes the limit of 3% that was set beforehand. Radicals' aren't checked.", "On 16 measured polarisabilities (of hydrides, halides, three metallocenes and OsO4), ωB97M-V is off by a mean of 0.31 Å³ (3.6%), which passes the limit of 6% that was set beforehand, as do its trends. It had no case like this one, so this counts as unchecked."], "vertical_ionisation_energy_eV": {"ωB97M-V": 10.04, "PBE0-D3(BJ)": 9.59, "r²SCAN-D4": 9.3, "B2GP-PLYP-D3(BJ)": 10.01, "CCSD(T)": 10.25}, "Hartree–Fock_orbitals_[binding_eV,kinetic_eV,electrons]": [[11.2, 30.3, 2, "moved to the ionisation energy"], [11.4, 33.5, 2], [11.7, 19.2, 2], [13.6, 23.0, 2], [13.9, 40.9, 4], [14.3, 26.6, 2], [14.6, 24.6, 2], [14.8, 28.4, 2], [15.0, 25.0, 2], [15.4, 28.3, 4], [15.8, 26.0, 2], [18.9, 39.8, 2], [25.0, 33.0, 4], [26.1, 29.5, 2], [35.1, 71.6, 2], [304.6, 435.9, 6], [558.5, 794.4, 2]], "BEB_cross_section_Å²": {"12 eV": 0.362, "15 eV": 1.68, "20 eV": 5.69, "30 eV": 11.3, "50 eV": 15.7, "70 eV": 16.5, "100 eV": 15.9, "200 eV": 12.5, "500 eV": 7.24, "1000 eV": 4.36}, "its_peak": {"eV": 72, "Å²": 16.5}, "BEB_rate_coefficient_for_Maxwellian_electrons_m³_per_s": {"kT = 2 eV": {"value": 2.8e-16, "with_the_methods'_highest_and_lowest_ionisation_energies": [2.6e-16, 3.5e-16]}, "kT = 3 eV": {"value": 2.6e-15, "with_the_methods'_highest_and_lowest_ionisation_energies": [2.6e-15, 3e-15]}, "kT = 5 eV": {"value": 2e-14, "with_the_methods'_highest_and_lowest_ionisation_energies": [1.9e-14, 2.1e-14]}, "kT = 10 eV": {"value": 1.1e-13, "with_the_methods'_highest_and_lowest_ionisation_energies": [1.1e-13, 1.1e-13]}}, "on_G₀W₀'s_levels": {"G₀W₀_levels_[binding_eV,kinetic_eV,electrons,make-up]": [[10.5, 35.9, 4, "48% C 2p, 22% O 2p"], [11.3, 19.1, 2, "47% H 1s, 24% C 2p"], [12.6, 44.2, 2, "56% O 2p, 21% C 2p"], [12.7, 38.5, 2, "45% O 2p, 23% H 1s"], [12.9, 31.2, 2, "32% H 1s, 26% O 2p"], [13.6, 27.3, 2, "58% C 2p, 40% H 1s"], [13.9, 25.0, 2, "49% C 2p, 36% H 1s"], [14.0, 27.8, 2, "55% C 2p, 33% H 1s"], [14.2, 23.0, 2, "46% C 2p, 36% H 1s"], [14.5, 26.0, 4, "51% C 2p, 29% H 1s"], [14.8, 24.3, 2, "50% C 2p, 22% H 1s"], [17.1, 37.4, 2, "54% O 2p"], [22.1, 33.8, 4, "51% C 2s, 37% H 1s"], [22.9, 30.1, 2, "49% C 2s, 33% H 1s"], [29.6, 71.9, 2, "76% O 2s"], [278.8, 435.5, 6, "99% C 1s", "DFT's"], [522.2, 793.8, 2, "100% O 1s", "DFT's"]], "BEB_cross_section_Å²": {"12 eV": 0.414, "15 eV": 2.27, "20 eV": 6.79, "30 eV": 12.8, "50 eV": 17.4, "70 eV": 18.2, "100 eV": 17.5, "200 eV": 13.6, "500 eV": 7.82, "1000 eV": 4.7}, "its_peak": {"eV": 70, "Å²": 18.2}, "BEB_rate_coefficient_for_Maxwellian_electrons_m³_per_s": {"kT = 2 eV": 3.3e-16, "kT = 3 eV": 3.2e-15, "kT = 5 eV": 2.3e-14, "kT = 10 eV": 1.3e-13}, "agreement": "Its first level, at 10.48 eV, is 4% above ωB97M-V's vertical ionisation energy. Its peak is 10% above that on Hartree–Fock's levels, and its rate at kT = 3 eV is 21% above theirs."}, "in_ωB97M-V": {"dipole_moment_D": 0.56, "mean_polarisability_Å³": 13.8}, "atoms_in_ωB97X-D3(BJ)_Å": "Al 0.000 0.000 0.000; H -0.949 -0.375 -1.206; H 1.143 1.090 -0.114; C -1.046 -0.204 4.133; Si 0.211 -1.039 3.031; C 1.905 -0.306 3.328; C 0.239 -2.875 3.366; O -0.223 -0.800 1.463; H -1.075 0.882 3.950; H -0.802 -0.360 5.197; H -2.055 -0.607 3.954; H 1.913 0.775 3.114; H 2.664 -0.783 2.687; H 2.217 -0.444 4.376; H -0.749 -3.324 3.180; H 0.970 -3.385 2.717; H 0.516 -3.081 4.413", "run_times": ["ωB97X-D3(BJ) relaxations of a neutral species, with its vibrations, and its single points in four functionals and with spin–orbit coupling, and its ions at that structure, its Hartree–Fock orbitals and its dipole in small fields, in PySCF (17 atoms): 539 s on 8 vCPUs (AMD EPYC).", "ωB97X-D3(BJ) single points of a neutral and its cation, with the neutral's Hartree–Fock orbitals and G0W0 levels, in PySCF (17 atoms): 87 s on 4 vCPUs (Intel Xeon)."]}